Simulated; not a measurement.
{"property": "binding energies and charge levels of a defect pair", "host": "cubic BN", "formula": "BN", "space_group": "F-43m", "defect": "C on a site of N next to Mg on a site of B", "symbol": "C_N–Mg_B", "method": "The defects' values and the gaps are calculated by DFT, and not measured. The main ones are the hybrid HSE06's, with PBE0's and r²SCAN's beside them where those were obtained. The program is the DFT code, a plane-wave PAW code, at 420 eV, with one mean-value k-point in each supercell. In every functional the cell is held at r²SCAN's lattice, and the host's sites and the distances between them are r²SCAN's. At each charge r²SCAN relaxed many starts in the small cell (sites, bonds made or broken, spins and random moves), and the best of those in the main cell. HSE06 then relaxed the best few at the charges that might be stable, with further starts where a carrier might settle on one atom. PBE0, whose gap is wider, relaxed HSE06's lowest states again. Charged cells have Kumagai and Oba's correction (Phys. Rev. B 89, 195205), by our own code, with the static permittivity. Band edges are the perfect crystal's in the same functional, a hybrid's from a coarse mesh plus r²SCAN's change to a fine one, and they aren't shifted to the measured gap. As a check of the size, r²SCAN's lowest structures were relaxed again in the large cell. There is no spin–orbit coupling, dispersion term or vibrational energy. Each run's spin is collinear and fixed. Open shells with no net spin were tried only on dangling bonds in a covalent crystal, or where some moments had turned over by themselves. Holes on separate anions were mostly tried only with parallel spins, so their net spin is undecided.", "known_error": "Against 60 measured levels of pairs, most of them in Si and none a deep one in an oxide, this method's HSE06 missed by 0.09 eV on average and by at most 0.42, so close levels or spins may be in the wrong order, and 14 of the 60 came out metastable or at or beyond a band's edge. Against 18 measured binding energies HSE06 missed by 0.21 eV on average and by at most 0.74, nearly always binding too strongly. Other functionals' values weren't checked against measurements. Levels in wide-gap oxides and nitrides are probably less sure, since they move with the share of exact exchange. The large cell moved about 95% of r²SCAN's levels and bindings by 0.09 eV or less, though it tends to move a layered host's further. Searching 61 defects again, with three times the random moves, found a lower state in HSE06 for 5 of them, by 0.2 to 0.5 eV, and at 7 of 183 stable charges.", "definitions": "The two parts are nearest neighbours of their kinds of site, and an interstitial lies beside its partner or on an atom beside it. A binding energy is the separate parts' energy less the pair's, so it's positive where they attract. At a fixed charge the parts share it in the cheapest way that their counted states allow, which may leave a hole (h⁺) or an electron (e⁻) to the crystal. At a given Fermi level each has its own stable charge, and electrons come and go at that level. A neutral defect is the lowest of its neutral state and its charged ones with their carriers given to the crystal, at the band's edge or self-trapped. Each charge has the lowest sites, shape and spin that were found for it, so a level may join states on unlike sites. Levels are thermodynamic. Stable charges, structures and unlabelled values are HSE06's. A level at or just beyond an edge is of a localised state, and may lie inside the real gap, above all where HSE06's is too narrow. Another functional's values are for the same charges, from its own valence band, and may lie outside its own gap. They're left out where no such state was obtained in it, or its lowest isn't counted. A state isn't counted if a carrier has over 30% of its weight spread on the far half of the atoms, so shallow, hydrogen-like levels are missing, and such a donor or acceptor shows as charged across the gap. Nor is one in which the host breaks down at an extreme charge, by joining its anions with more holes than the parts bring or by further atoms leaving their sites, though most that have a milder charge's shape do count, as do most pairs with v_O at +2. Such states weren't searched in full. A state's energy is its cell's less the perfect cell's, with its electrons exchanged at the valence band's top and no reservoir for its atoms. Its nearest atoms are in Å from its middle. An atom's moment is the spin in its share of the cell, which can be a neighbour's dangling bond's. A small v is a vacancy.", "notes_with_values_in_HSE06_unless_they_name_another_method": [], "band_gap_eV": {"HSE06": 5.79, "PBE0": 6.56, "r2SCAN": 5.0}, "binding_energies": {"at_fixed_charge": [{"reaction": "C_N(+1) + Mg_B(0) → C_N–Mg_B(+1)", "binding_eV": {"HSE06": 1.52, "PBE0": 1.54}}, {"reaction": "C_N(0) + Mg_B(0) → C_N–Mg_B(0)", "binding_eV": {"HSE06": 1.79, "PBE0": 1.81, "r2SCAN": 1.41, "r2SCAN_in_the_large_cell": 1.43}}, {"reaction": "C_N(0) + Mg_B(-1) → C_N–Mg_B(-1)", "binding_eV": {"HSE06": 0.77, "PBE0": 0.79, "r2SCAN": 0.66, "r2SCAN_in_the_large_cell": 0.68}}, {"reaction": "C_N(-1) + Mg_B(-1) → C_N–Mg_B(-2)", "binding_eV": {"HSE06": -2.32, "PBE0": -2.33, "r2SCAN": -2.29, "r2SCAN_in_the_large_cell": -2.3}}], "by_fermi_level_in_HSE06": [{"fermi_level": "the valence band's top", "reaction": "C_N(+1) + Mg_B(+1) + e⁻ → C_N–Mg_B(+1)", "binding_eV": {"HSE06": 1.44}}, {"fermi_level": "mid-gap", "reaction": "C_N(-1) + Mg_B(-1) → C_N–Mg_B(-1) + e⁻", "binding_eV": {"HSE06": -1.12}}, {"fermi_level": "the conduction band's bottom", "reaction": "C_N(-1) + Mg_B(-1) → C_N–Mg_B(-2)", "binding_eV": {"HSE06": -2.32}}], "between_neutral_defects_in_HSE06": {"binding_eV": {"HSE06": 1.79}, "with_their_carriers_in_the_crystal": []}, "further_apart_in_r2SCAN": {"charge": -2, "about": "Some pairings beyond nearest neighbours, on the nearest pair's kinds of site, each relaxed once at its spin, with no search. A negative energy means that it's bound more strongly.", "pairings": [{"sites_apart_Å": 2.99, "energy_above_the_nearest_pair_eV": {"r2SCAN": -1.81}}]}}, "stable_charges_in_HSE06": [1, 0, -1, -2], "charge_transition_levels": [{"transition": "(+1/0)", "above_valence_band_eV": {"HSE06": 0.04, "PBE0": 0.4}, "below_conduction_band_in_HSE06_eV": 5.75}, {"transition": "(0/-1)", "above_valence_band_eV": {"HSE06": 1.64, "PBE0": 1.99, "r2SCAN": 1.13, "r2SCAN_in_the_large_cell": 1.09}, "below_conduction_band_in_HSE06_eV": 4.16}, {"transition": "(-1/-2)", "above_valence_band_eV": {"HSE06": 4.09, "PBE0": 4.47, "r2SCAN": 3.53, "r2SCAN_in_the_large_cell": 3.56}, "below_conduction_band_in_HSE06_eV": 1.7}], "parts_alone": {"C_N": {"stable_charges_in_HSE06": [1, 0, -1], "charge_transition_levels": [{"transition": "(+1/0)", "above_valence_band_eV": {"HSE06": 0.31, "PBE0": 0.67, "r2SCAN": -0.09, "r2SCAN_in_the_large_cell": -0.11}, "below_conduction_band_in_HSE06_eV": 5.48}, {"transition": "(0/-1)", "above_valence_band_eV": {"HSE06": 1.0, "PBE0": 1.36, "r2SCAN": 0.59, "r2SCAN_in_the_large_cell": 0.58}, "below_conduction_band_in_HSE06_eV": 4.79}]}, "Mg_B": {"stable_charges_in_HSE06": [1, 0, -1], "charge_transition_levels": [{"transition": "(+1/0)", "above_valence_band_eV": {"HSE06": 0.07, "PBE0": 0.39, "r2SCAN": -0.09, "r2SCAN_in_the_large_cell": -0.07}, "below_conduction_band_in_HSE06_eV": 5.72}, {"transition": "(0/-1)", "above_valence_band_eV": {"HSE06": 0.62, "PBE0": 0.96, "r2SCAN": 0.38, "r2SCAN_in_the_large_cell": 0.35}, "below_conduction_band_in_HSE06_eV": 5.18}]}}, "states": [{"method": "HSE06", "charge": 1, "stable_for_fermi_levels_eV": [0.0, 0.04], "net_spin_μB": 1, "structure": "One C lies 0.64 Å from a 4-fold site of N, with 3 B at 1.52 to 1.61 Å, 1 N at 1.56 Å and 1 Mg at 1.92 Å. One Mg lies on a 4-fold site of B, with 3 N at 1.87 to 1.93 Å, 1 C at 1.92 Å and 1 B at 2.39 Å. Those two atoms are 1.92 Å apart. Of the host's other atoms, these have drawn apart: N–B from 1.56 to 2.26 Å. Its largest moments, in μB, are 0.41 on N and 0.10 on N.", "energy_eV": {"HSE06": -1624.709}, "of_which_Kumagai_Oba_correction_eV": 0.302, "nearest_atoms": ["C -0.58 0.49 -0.59", "Mg 0.58 -0.49 0.59", "B -1.09 -0.86 -1.08", "N -1.68 0.45 -1.69", "B 0.72 1.23 -1.17", "B -1.17 1.22 0.72", "N -0.29 -1.68 1.74", "N 1.77 0.37 1.74", "N 1.79 -1.70 -0.32"], "next_state_found": {"method": "HSE06", "higher_by_eV": {"HSE06": 0.03}, "net_spin_μB": 1, "structure": "One C lies 0.47 Å from a 4-fold site of N, with 3 B at 1.56 Å and 1 Mg at 1.92 Å. One Mg lies on a 4-fold site of B, with 3 N at 1.83 to 1.86 Å and 1 C at 1.92 Å. Those two atoms are 1.92 Å apart. Its largest moments, in μB, are 0.23 on N and 0.21 on N."}}, {"method": "HSE06", "charge": 0, "stable_for_fermi_levels_eV": [0.04, 1.64], "net_spin_μB": 0, "structure": "One C lies 0.46 Å from a 4-fold site of N, with 3 B at 1.56 Å and 1 Mg at 1.93 Å. One Mg lies on a 4-fold site of B, with 3 N at 1.83 Å and 1 C at 1.93 Å. Those two atoms are 1.93 Å apart.", "energy_eV": {"HSE06": -1624.667}, "of_which_Kumagai_Oba_correction_eV": 0, "nearest_atoms": ["C 0.56 0.56 0.56", "Mg -0.56 -0.56 -0.56", "B -0.67 1.24 1.24", "B 1.24 -0.67 1.24", "B 1.24 1.24 -0.66", "N -1.64 -1.64 0.44", "N -1.64 0.45 -1.64", "N 0.45 -1.64 -1.64"], "next_state_found": {"method": "HSE06", "higher_by_eV": {"HSE06": 0.08}, "net_spin_μB": 0, "structure": "One C lies 0.63 Å from a 4-fold site of N, with 3 B at 1.51 to 1.61 Å, 1 N at 1.58 Å and 1 Mg at 1.93 Å. One Mg lies on a 4-fold site of B, with 3 N at 1.86 to 1.87 Å, 1 C at 1.93 Å and 1 B at 2.39 Å. Those two atoms are 1.93 Å apart. Of the host's other atoms, these have drawn apart: N–B from 1.56 to 2.24 Å."}}, {"method": "HSE06", "charge": -1, "stable_for_fermi_levels_eV": [1.64, 4.09], "net_spin_μB": 1, "structure": "One C lies 0.35 Å from a 4-fold site of N, with 3 B at 1.54 Å and 1 Mg at 1.87 Å. One Mg lies on a 4-fold site of B, with 3 N at 1.83 Å and 1 C at 1.87 Å. Those two atoms are 1.87 Å apart. Its largest moments, in μB, are 0.63 on C and 0.10 on Mg.", "energy_eV": {"HSE06": -1623.032}, "of_which_Kumagai_Oba_correction_eV": 0.186, "nearest_atoms": ["C -0.54 -0.54 0.54", "Mg 0.54 0.54 -0.54", "B -1.28 0.58 1.28", "B -1.28 -1.28 -0.58", "B 0.58 -1.28 1.28", "N -0.49 1.61 -1.61", "N 1.61 -0.50 -1.61", "N 1.61 1.61 0.49"]}, {"method": "HSE06", "charge": -2, "stable_for_fermi_levels_eV": [4.09, 5.79], "net_spin_μB": 0, "structure": "One C lies on a 4-fold site of N, with 3 B at 1.49 to 1.50 Å and 1 Mg at 1.84 Å. One Mg lies on a 4-fold site of B, with 3 N at 1.83 Å and 1 C at 1.84 Å. Those two atoms are 1.84 Å apart.", "energy_eV": {"HSE06": -1618.937}, "of_which_Kumagai_Oba_correction_eV": 0.9, "nearest_atoms": ["C -0.53 -0.53 0.53", "Mg 0.53 0.53 -0.53", "B -1.31 -1.31 -0.48", "B 0.48 -1.31 1.31", "B -1.31 0.48 1.31", "N -0.55 1.57 -1.57", "N 1.57 1.57 0.55", "N 1.58 -0.55 -1.57"]}], "search": {"charges_tried": [-4, -3, -2, -1, 0, 1, 2], "r2SCAN_relaxations_in_the_small_cell": 241, "r2SCAN_relaxations_in_the_main_cell": 18, "HSE06_relaxations": 12}, "host_crystal": {"lattice": "relaxed in r²SCAN", "primitive_cell_Å": ["1.8048 -1.8048 0.0000", "-1.8048 0.0000 -1.8048", "1.8048 1.8048 0.0000"], "atoms_Å": ["B 0.0000 0.0000 0.0000", "N 0.9024 -0.9024 -0.9024"], "static_permittivity_in_r2SCAN_xx_yy_zz": [6.9, 6.9, 6.9], "supercells": {"small": {"atoms": 96, "nearest_image_Å": 8.8}, "main": {"atoms": 216, "nearest_image_Å": 10.8, "matrix": [[-3, 0, 3], [-3, 0, -3], [-3, -6, -3]], "k_point": [0.23, -0.23, -0.25]}, "large": {"atoms": 512, "nearest_image_Å": 14.4}}}, "run_times": ["search of many r²SCAN relaxations, four at a time, in the small cell, 11 runs (96 atoms): 328 to 655 s each on 16 vCPUs (AMD EPYC, Intel Xeon).", "r²SCAN relaxation, in the main cell, 20 runs: 24 to 152 s each on 8 vCPUs (AMD EPYC, Intel Xeon).", "HSE06 band edges, in the primitive cell (2 atoms): 5 s on 32 vCPUs (AMD EPYC).", "r²SCAN band edges, in the primitive cell, 2 runs (2 atoms): 6 to 28 s each on 32 vCPUs (AMD EPYC).", "HSE06 relaxation, in the main cell, 13 runs: 4 to 13 s each on one H100.", "r²SCAN relaxation, in the large cell, 5 runs: 4 to 9 s each on one H100.", "PBE0 relaxation, in the main cell, 5 runs: 4 to 11 s each on one H100.", "PBE0 band edges, in the primitive cell (2 atoms): 5 s on 32 vCPUs (AMD EPYC)."]}